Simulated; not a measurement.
{"material": "amorphous Pb₄₀Te₆₀ oxide", "family": "optical oxide films and glasses", "design": {"base": "Te", "second": "Pb", "second_percent": 40, "third": null, "third_percent": 0, "fourth": null, "fourth_percent": 0}, "nominal_atomic_percent": {"O": 61.54, "Pb": 15.38, "Te": 23.08}, "method": "One cell of this glass, which learned potentials quenched from the melt and DFT then relaxed. One cell's values scatter about the glass's. Springs kept the hot anions from pairing. So fast a quench leaves more disorder than a real glass has, and the composition may really crystallise or unmix. VASP then calculated the cells in r²SCAN+rVV10 at one k-point, without spin. A learned potential proposes how the ions follow a strain or a field, and directions in which it slides are pinned. That can leave one cell's modulus a fifth too high. The moduli are Voigt's averages, an upper bound. Neighbours are counted within 1.32 times the cation's usual distance to its three nearest anions, and their means are over the cations. The mean bond length averages each kind of bond's median. The formation energy is from the elements' crystals and molecules, with no correction. The electrons' responses are plain r²SCAN's. The spectrum is of independent electrons on a finer mesh, with the empty bands raised by HSE06's shift. Tauc's line is fitted where α is 30,000 to 200,000 per cm, and no gap is given where it ends well below the cells' lowest transitions. The index is at 633 nm, from ε∞ in a finite field, with that spectrum's dispersion.", "check_against_measurements": {"summary": "Against measurements on dense films and bulk glasses of oxides and oxynitrides, this method's mean error, and its root-mean-square error in a change, were: density 1% low and 5% (45 cases); Young's modulus 18% low and 21% (29 cases); index 1% high and 3% (34 cases); dielectric constant κ 3% low and 37% (76 cases); Tauc gap 13% low and 23% (31 cases, and 1 with no value). Over amorphous materials of all sorts, they were 1% high and 2% for 50 bond lengths, and 1% high and 13% for 53 coordination numbers. No formation energy or thermal conductivity was compared.", "properties": {"density": {"bar": "met", "least_change_taken_as_resolved": "12%"}, "Young's modulus": {"bar": "missed, with an error in a change of 21% (23% among films), against a bar of 11% and 64% for predicting no change", "least_change_taken_as_resolved": "26%"}, "refractive index": {"bar": "missed, with an error in a change of 4.1% among films, against a bar of 3.5% and 19% for predicting no change", "least_change_taken_as_resolved": "7%"}, "dielectric constant κ": {"bar": "missed, with an error in a change of 37% (45% among films), against a bar of 15% and 90% for predicting no change", "least_change_taken_as_resolved": "57%"}, "Tauc gap": {"bar": "missed, with an error in a change of 23%, against a bar of 9% and 39% for predicting no change", "least_change_taken_as_resolved": "26%"}, "mean bond length": {"bar": "missed, with an error in a change of 2.7% among films, against a bar of 2% and 22% for predicting no change", "least_change_taken_as_resolved": "4%"}, "mean coordination number": {"bar": "missed, with an error in a change of 13% (15% among films), against a bar of 10% and 69% for predicting no change", "least_change_taken_as_resolved": "17%"}}}, "atoms_in_the_cell": {"O": 62, "Pb": 16, "Te": 23}, "density_g_per_cm3": 6.765, "youngs_modulus_gpa": 32.319, "mean_coordination": 4.564, "mean_bond_length_angstrom": 2.241, "formation_energy_ev_per_atom": -1.216, "bulk_modulus_gpa": 31.108, "shear_modulus_gpa": 12.179, "failures": [], "structure_from_the_learned_potential": {"cubic_cell_side_angstrom": 12.037, "positions_angstrom": {"O": [[10.209, 9.78, 6.589], [5.401, 3.034, 8.115], [2.62, 6.661, 9.987], [6.617, 11.311, 1.05], [11.512, 9.427, 11.151], [0.751, 8.538, 6.806], [1.042, 1.691, 6.745], [10.424, 3.34, 8.022], [8.153, 1.618, 0.905], [1.022, 6.242, 2.506], [9.533, 10.964, 0.056], [4.043, 6.622, 5.131], [1.542, 4.969, 0.277], [10.34, 6.192, 2.64], [1.89, 10.066, 3.338], [1.921, 3.598, 2.814], [3.717, 2.035, 5.505], [6.282, 10.524, 3.53], [1.649, 11.238, 0.681], [12.009, 11.667, 8.379], [10.505, 7.122, 7.736], [7.48, 6.936, 9.252], [4.266, 9.863, 1.834], [8.781, 8.261, 11.415], [0.257, 5.086, 9.592], [5.671, 7.809, 3.277], [7.575, 1.607, 7.671], [3.969, 9.224, 4.924], [0.451, 2.173, 9.762], [11.379, 6.96, 0.177], [10.198, 2.215, 2.888], [6.313, 2.246, 10.389], [1.442, 1.185, 4.087], [10.857, 2.154, 0.28], [8.551, 10.518, 9.124], [2.38, 11.275, 6.96], [4.19, 0.934, 11.53], [6.887, 5.977, 4.92], [11.026, 9.165, 3.847], [9.649, 5.21, 5.57], [11.649, 3.427, 4.978], [6.121, 6.335, 0.706], [9.81, 1.306, 9.831], [6.399, 1.419, 3.735], [10.349, 0.859, 5.244], [5.073, 6.678, 7.9], [4.769, 0.353, 8.912], [3.555, 3.32, 0.509], [7.629, 3.891, 2.92], [4.849, 3.513, 2.713], [3.509, 0.953, 2.123], [8.492, 9.166, 2.592], [2.385, 4.696, 7.917], [5.953, 9.188, 8.886], [5.636, 5.123, 10.188], [8.209, 4.778, 11.527], [2.106, 8.446, 0.205], [11.8, 11.657, 2.594], [1.96, 9.457, 9.718], [7.07, 10.778, 6.764], [8.986, 7.674, 4.866], [7.353, 4.289, 6.871]], "Pb": [[7.808, 6.425, 2.674], [3.109, 8.054, 2.938], [11.799, 4.98, 7.188], [4.051, 11.459, 3.937], [8.033, 0.108, 2.739], [1.117, 1.556, 1.769], [9.409, 6.391, 10.287], [9.59, 0.223, 7.657], [11.37, 6.858, 4.506], [11.492, 11.983, 10.96], [2.848, 9.08, 7.52], [4.349, 4.844, 6.709], [7.693, 11.991, 11.057], [5.644, 0.567, 6.793], [3.475, 10.387, 11.632], [0.187, 11.414, 5.006]], "Te": [[4.764, 1.928, 1.186], [0.652, 10.149, 1.901], [4.509, 1.953, 9.843], [6.207, 9.572, 1.887], [7.606, 9.409, 7.936], [7.258, 3.248, 8.55], [9.229, 9.476, 4.346], [1.612, 0.502, 8.153], [5.654, 7.189, 9.607], [10.056, 9.144, 0.406], [11.674, 5.559, 1.376], [1.105, 8.04, 10.7], [9.982, 2.653, 4.809], [8.163, 6.039, 6.328], [1.975, 2.62, 5.189], [10.806, 2.996, 9.872], [6.218, 3.28, 4.008], [11.255, 8.851, 7.865], [9.44, 2.946, 1.222], [5.376, 7.934, 5.168], [6.359, 4.694, 11.924], [2.796, 4.801, 1.702], [2.113, 4.82, 9.803]]}}, "structure_relaxed_by_dft": {"cubic_cell_side_angstrom": 12.114, "positions_angstrom": {"O": [[10.251, 9.827, 6.777], [5.615, 2.83, 8.189], [2.625, 6.66, 10.055], [6.728, 11.409, 1.15], [11.8, 9.59, 11.385], [0.678, 8.531, 6.946], [0.926, 1.582, 6.833], [10.343, 3.474, 8.121], [8.315, 1.616, 1.086], [0.696, 6.883, 2.52], [9.693, 11.115, 11.838], [4.103, 6.505, 5.146], [1.614, 5.237, 0.348], [10.302, 6.122, 2.845], [1.812, 10.037, 3.309], [1.864, 3.851, 2.786], [3.604, 1.96, 5.959], [6.255, 10.589, 3.62], [1.598, 11.31, 0.76], [0.072, 11.689, 8.593], [10.503, 7.149, 7.881], [7.539, 6.87, 9.115], [4.31, 10.009, 1.871], [9.261, 8.583, 10.601], [0.226, 5.206, 9.647], [5.647, 7.837, 3.232], [7.822, 1.68, 7.272], [3.876, 9.146, 4.894], [0.446, 2.302, 9.692], [11.042, 6.958, 0.22], [10.429, 2.344, 2.886], [6.149, 2.335, 10.807], [1.488, 1.209, 4.211], [10.922, 2.236, 0.242], [8.126, 11.132, 8.984], [2.378, 11.299, 7.07], [4.001, 0.973, 11.583], [7.045, 6.008, 4.904], [10.979, 9.345, 3.943], [9.733, 5.272, 5.719], [11.745, 3.382, 5.128], [7.559, 6.15, 12.062], [9.928, 1.372, 9.871], [6.428, 1.517, 3.796], [10.375, 0.859, 5.211], [5.016, 6.779, 8.073], [4.931, 0.347, 9.059], [3.53, 3.306, 0.474], [7.588, 3.965, 2.849], [4.798, 3.48, 2.707], [3.456, 0.957, 2.143], [8.457, 9.219, 2.737], [2.409, 4.697, 8.015], [6.035, 9.144, 9.363], [5.954, 4.938, 10.125], [8.413, 3.685, 11.377], [2.283, 8.481, 0.267], [11.86, 11.754, 2.677], [2.048, 9.369, 9.817], [6.455, 10.413, 6.86], [9.068, 7.736, 4.946], [7.352, 4.436, 6.938]], "Pb": [[7.967, 6.472, 2.677], [3.043, 8.073, 2.789], [11.737, 5.064, 7.194], [3.952, 11.39, 3.94], [8.049, 0.191, 2.884], [1.041, 1.644, 1.942], [9.397, 6.323, 10.34], [9.771, 0.277, 7.725], [11.515, 7.084, 4.561], [11.688, 0.068, 11.057], [2.827, 9.058, 7.563], [4.446, 4.895, 6.884], [7.789, 0.236, 11.186], [5.624, 0.509, 6.833], [3.483, 10.557, 11.773], [0.123, 11.479, 5.055]], "Te": [[4.699, 1.855, 1.132], [0.545, 10.235, 1.915], [4.551, 1.978, 9.882], [6.257, 9.695, 1.965], [7.477, 9.571, 8.173], [7.493, 3.182, 8.348], [9.18, 9.556, 4.457], [1.662, 0.474, 8.236], [5.807, 7.09, 9.743], [10.077, 9.261, 0.015], [11.672, 5.766, 1.515], [1.283, 8.003, 10.866], [10.083, 2.664, 4.764], [8.255, 6.206, 6.336], [1.936, 2.573, 5.43], [10.87, 3.079, 9.934], [6.207, 3.376, 3.969], [11.279, 8.864, 8.026], [9.525, 3.04, 1.179], [5.326, 7.916, 5.111], [6.735, 4.462, 11.806], [2.936, 4.791, 1.621], [2.04, 4.815, 9.863]]}}, "run_times": ["melt and quench on the learned potential PET-MAD-S 1.6, 6 runs (99 to 101 atoms): 6,048 to 7,297 s each on 4 vCPUs (AMD EPYC).", "r²SCAN+rVV10 relaxation in VASP, 6 runs (99 to 101 atoms): 683 to 2,410 s each on 16 vCPUs (AMD EPYC, Intel Xeon).", "r²SCAN response to a field in VASP, 3 runs (99 to 101 atoms): 1,692 to 11,611 s each on 16 vCPUs (AMD EPYC, Intel Xeon).", "r²SCAN response to a field in VASP (again, by damped steps, as the Born charges had missed their sum rule), with no result, 2 runs: 4,659 to 8,029 s each on 16 vCPUs (AMD EPYC).", "r²SCAN+rVV10 force constants in VASP, 3 runs (99 to 101 atoms): 584 to 705 s each on 16 vCPUs (AMD EPYC, Intel Xeon).", "r²SCAN+rVV10 elastic constants in VASP, 6 runs (99 to 101 atoms): 985 to 1,909 s each on 16 vCPUs (AMD EPYC, Intel Xeon).", "HSE06 levels in VASP, 4 runs (99 to 101 atoms): 226 to 364 s each on 16 vCPUs (AMD EPYC).", "r²SCAN optical spectrum in VASP, 4 runs (99 to 101 atoms): 772 to 1,154 s each on 16 vCPUs (AMD EPYC, Intel Xeon).", "r²SCAN response to a field in VASP (again, by damped steps, as the Born charges had missed their sum rule) (99 atoms): 1,679 s on 16 vCPUs (Intel Xeon).", "r²SCAN response to a field in VASP, with no result: 13,695 s on 16 vCPUs (AMD EPYC)."]}